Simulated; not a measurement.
{"formula": "Zr3NbSb", "space_group": "C2/m", "property": "optical response and colour of a metal", "method": {"name": "r²SCAN", "program": "dft", "known_error": "In our tests on 21 metals, its reflectance near 633 nm missed the measured one by 4 percentage points in the median, but by 19 to 28 in copper, TiN and AuAl₂, and in an earlier test by 38 in VN."}, "notes": ["The spectrum is that of independent particles, without local fields or spin–orbit coupling. The free electrons' damping isn't calculated, but taken as 0.1 eV. The transitions between bands are smeared by 0.1 eV, and their lifetimes, which would smooth peaks and dips, are left out.", "A reflectance is a flat surface's at normal incidence, and the colour is that of its mirror reflection in daylight. They and ε are means over polarisations. The film is free-standing and has that mean ε, and the sunlight is AM1.5G. The sphere is far smaller than the wavelength, and a value for a range is a mean over photon energy.", "The lowest plasmon is taken as the first energy at which ε₁ rises through zero with an ε₂ under 2, or under 5 if that zero is sharp. The strongest peak of energy loss can lie far higher. Over 8 eV ε₁ often grazes zero, so the plasmon can be many eV wide, and another zero could have counted. Its energy hasn't been tested against measurement."], "values": {"unscreened_plasma_energy_of_free_electrons_eV": 2.57, "least_unscreened_plasma_energy_over_polarisations_eV": 2.03, "polarisation_of_plasmon_and_onset": "in the direction in which the crystal conducts best", "lowest_plasmon_eV": 17.77, "interband_onset_eV": null, "reflectance_percent": {"450 nm": 54, "550 nm": 58, "633 nm": 59, "650 nm": 59}, "permittivity_at_633_nm": {"ε1": 0.52, "ε2": 27}, "interband_ε2": {"0.5 eV": 52, "0.75 eV": 48, "1 eV": 43, "1.25 eV": 34, "1.5 eV": 36, "2 eV": 26, "3 eV": 15, "5 eV": 11}, "colour_CIELAB": {"L*": 81, "a*": -2, "b*": 3, "C*": 4}, "sunlight_absorbed_by_an_opaque_piece_percent": 41, "daylight_through_a_10_nm_film_percent": 17, "width_of_hyperbolic_range_eV": 0.0, "absorption_of_a_small_sphere_in_water_um2_per_um3": {"400 to 700 nm": 13, "700 to 1350 nm": 3.4}, "mean_interband_ε2_from_800_to_2500_nm": 42}, "structure": {"cell": {"a": 16.406, "b": 3.66, "c": 7.409, "beta": 103.11}, "sites": [["Zr", "4i", 0.0975, 0, 0.0404], ["Zr", "4i", 0.0979, 0, 0.5564], ["Zr", "4i", 0.295, 0, 0.6628], ["Nb", "4i", 0.2998, 0, 0.135], ["Sb", "4i", 0.4963, 0, 0.7479]], "relaxed_in": "r²SCAN", "starting_structure": "a calculated one from the Alexandria database"}, "ground_state": {"method": "r²SCAN", "program": "dft", "energy_above_hull_meV_per_atom": 111, "magnetic_order": "none"}, "notes_on_the_results": {"notes": ["The free electrons' plasma energy is 2.57 eV (3.2 along b, 2.3 at 24° from a and 2.0 at 37° from c). The plasmon is given for light polarised in the direction in which the crystal conducts best. That polarisation's ε₁ first rises through zero at 0.55 eV, but with an ε₂ of 34 that is too damped to count as a plasmon. The lowest zero that is sharp, or has little loss, is the plasmon at 17.77 eV.", "For light polarised in the direction in which the crystal conducts best, the ε₂ of the transitions between bands is already over 1 at 0.3 eV, the lowest energy that is looked at, so no onset is given. A clear window, in which it stays under 1 just above the plasmon, is looked for only where the plasmon lies under 5 eV.", "At 633 nm, by axis, ε is −6.6 + 25i perpendicular to the bc plane, 3.2 + 29i along c and 5.0 + 27i along b. Depending on the polarisation, the reflectance runs from 56 to 63%, a contrast of 7 points.", "The absorption of a small sphere of it in water has no strong, clear peak between 0.5 and 5 eV, but rises to 49 μm² per μm³ by 5 eV. The sphere's plasmon needs ε₁ near −3.5 and a small ε₂.", "From 2.83 eV to 4.31 eV, ε₁ is negative for one polarisation and positive for another, and that is the widest of several such stretches. But to count as hyperbolic it has to be larger in size than ε₂ in both, and no such range is 0.05 eV wide. Within that stretch it comes nearest at 3.88 eV, where ε is −3.6 + 17i nearly perpendicular to the bc plane and 2.3 + 13i at 3° from c."]}, "run_times": {"this_property": ["r²SCAN single point with independent-particle optics (10 atoms, 288 k-points, 168 bands, k·p interpolation between the k-points): 34 s on 16 vCPUs (AMD EPYC)."]}}